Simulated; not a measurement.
{"material": "amorphous Si₃N₄", "defect": "interstitial B", "method": "These results are calculated by density functional theory, in the hybrid HSE06 unless a key names another functional. The film is modelled by 6 periodic cells, with no surface, which were chosen from 32 for a low energy, a wide gap and few dangling bonds. First learned NEP potentials quenched them from the melt at about 20 K/ps and a chosen density, with springs against gas molecules, and the learned PET-MAD-S 1.6 annealed those. r²SCAN then aged each by keeping whichever of over 100 local disturbances lowered it, and r²SCAN+rVV10 relaxed it to zero stress. Plain r²SCAN then relaxed its atoms once more. Each site is a random hollow of a cell. The film only relaxes about the defect, and isn't melted or annealed with it, so an impurity that was there during growth may be bonded otherwise. The search can move the defect by a bond or more, and to another place at each charge. Our plane-wave PAW DFT code relaxed each charge at fixed volume and spin, first in r²SCAN (500 eV) from distorted starts and from the neighbouring charges' structures, and then in HSE06 (450 eV) from the best of those, at Γ. Spin–orbit coupling and zero-point motion are left out. Charged cells have Kumagai and Oba's correction, and vertical levels that of Gake et al., both in our own code, with the film's dielectric constants from perturbation theory in r²SCAN, at Γ in one to three of its cells.", "known_error": "In our tests, mostly on vacancies, H and main-group guests in oxides and nitrides, a site's thermodynamic level in HSE06 moved by 0.05 eV in VASP at the same structures (root mean square), by 0.2 in a cell four times as large, and by 0.2 with 60% more starts, which moved a mean of six sites by 0.1. Most hardly moved, and a few by 1 eV or more. Those starts moved HSE06's vertical levels by 0.4 eV, and formation energies in both HSE06 and r²SCAN by 0.2, apart from two sites in Si₃N₄. Where we compared them, HSE06's gaps of such cells lay from about 1.5 eV under measured ones (SiO₂ and AlN) to about 1 over (Nb₂O₅), so whether a level near an edge is in a real film's gap isn't settled.", "check_against_measurements": "We found no measured level of an identified defect in an amorphous nitride. In HSE06, eleven vertical levels in amorphous oxides were 0.9 eV from measured absorption, photoemission and detrapping energies (root mean square), which misses our bar of 0.6, though an absorption also has the attraction that these leave out. The error in a change was 1.2 eV, against 2.1 for predicting none. HSE06's thermodynamic levels in two silicate glasses failed against redox potentials in melts: under 80% of pairs were in order, and changes were worse than predicting none. A melt compensates each charge and these cells don't, and the errors follow the defect's charge, by about 1 eV for each unit.", "definitions": "A level is the Fermi level at which two relaxed charges are equal in energy, whatever barrier lies between them. A vertical level keeps the atoms of its first charge, and has no attraction between electron and hole. Each method's edges are its own highest filled and lowest empty levels of the same cell with nothing added. They can be tail states, and they and the film's own traps can lie on the miscoordinated atoms that a fast quench leaves. U is the level at which a charge gains an electron less that at which it loses one. It is given only at sites where every carrier is on or beside the defect, and the spin on the B changes in both steps with no bond between anions made or broken, so its mean needn't be the difference of the mean levels. A carrier counts as spread if under about half of it lies in a sphere of 15 atoms' volume. So small a cell can't hold a shallow, hydrogen-like state. A state with no unpaired electron is spin-restricted. Each method has its own state of each charge, which is the lowest that it found, except that one with a spread carrier has to be 0.7 eV lower to count, and one with a carrier trapped elsewhere 0.5 eV. Charges that weren't tried can be lower, as the film itself can trap further carriers. A bond is any contact within 0.45 Å of the covalent radii's sum that no third atom bridges at over 80°. Formation energies have the Fermi level at the method's own valence edge, and exchange atoms with α-rhombohedral B. They leave out what the glass itself gained, where undoing the defect shows a gain. If the B held all the change, its formal valence would be the charge.", "charges_tried": ["+3", "+2", "+1"], "sites": 6, "levels": [{"charges": "+3/+2", "above_valence_edge_in_hse06_ev": {"mean": 1.18, "standard_deviation": 0.79, "sites": 6}, "below_conduction_edge_in_hse06_ev": {"mean": 3.03, "standard_deviation": 0.66, "sites": 6}, "above_valence_edge_by_site_in_hse06_ev": [1.17, 2.19, 1.45, 1.75, 0.19, 0.34], "above_valence_edge_where_all_carriers_are_on_or_beside_the_defect_in_hse06_ev": {"mean": 1.18, "standard_deviation": 0.61, "sites": 4}, "above_valence_edge_in_r2scan_ev": {"mean": 0.48, "standard_deviation": 0.78, "sites": 6}, "notes_on_hse06": ["At 2 of the 6 sites a carrier lies mainly on the film's atoms beyond the defect's first neighbours at charge +2, in a trap that the film has anyway or that the defect made."]}, {"charges": "+2/+1", "above_valence_edge_in_hse06_ev": {"mean": 0.5, "standard_deviation": 0.48, "sites": 6}, "below_conduction_edge_in_hse06_ev": {"mean": 3.71, "standard_deviation": 0.43, "sites": 6}, "above_valence_edge_by_site_in_hse06_ev": [0.53, 1.14, -0.01, 0.87, -0.07, 0.55], "above_valence_edge_where_all_carriers_are_on_or_beside_the_defect_in_hse06_ev": {"mean": 0.49, "standard_deviation": 0.36, "sites": 4}, "above_valence_edge_in_r2scan_ev": {"mean": -0.08, "standard_deviation": 0.41, "sites": 6}, "notes_on_hse06": ["At 2 of the 6 sites a carrier lies mainly on the film's atoms beyond the defect's first neighbours at charge +2, in a trap that the film has anyway or that the defect made.", "At 2 of the 6 sites it lies below the valence edge, so charge +2 is at best metastable."]}, {"charges": "+3/+1", "above_valence_edge_in_hse06_ev": {"mean": 0.84, "standard_deviation": 0.58, "sites": 6}, "below_conduction_edge_in_hse06_ev": {"mean": 3.37, "standard_deviation": 0.47, "sites": 6}, "above_valence_edge_by_site_in_hse06_ev": [0.85, 1.66, 0.72, 1.31, 0.06, 0.45], "above_valence_edge_in_r2scan_ev": {"mean": 0.2, "standard_deviation": 0.54, "sites": 6}}], "vertical_levels": [{"from_charge": "+3", "to_charge": "+2", "above_valence_edge_in_hse06_ev": {"mean": 3.05, "standard_deviation": 0.09, "sites": 2}, "below_conduction_edge_in_hse06_ev": {"mean": 1.24, "standard_deviation": 0.12, "sites": 2}, "above_valence_edge_by_site_in_hse06_ev": [3.12, null, null, 2.99, null, null], "notes_on_hse06": ["At 4 of the 6 sites there is no value, as a carrier lay away from the defect, the orbital nearest the gap wasn't the defect's, the changed state wasn't found on it, or a calculation failed. The mean leaves such sites out."]}, {"from_charge": "+2", "to_charge": "+3", "above_valence_edge_in_hse06_ev": {"mean": -0.67, "standard_deviation": 0.41, "sites": 4}, "below_conduction_edge_in_hse06_ev": {"mean": 4.84, "standard_deviation": 0.37, "sites": 4}, "above_valence_edge_by_site_in_hse06_ev": [-0.54, null, -0.92, -0.15, null, -1.07], "notes_on_hse06": ["At 4 of the 6 sites it lies within the valence band.", "At 2 of the 6 sites there is no value, as a carrier lay away from the defect, the orbital nearest the gap wasn't the defect's, the changed state wasn't found on it, or a calculation failed. The mean leaves such sites out."]}, {"from_charge": "+2", "to_charge": "+1", "above_valence_edge_in_hse06_ev": {"mean": 2.6, "standard_deviation": 0.75, "sites": 4}, "below_conduction_edge_in_hse06_ev": {"mean": 1.56, "standard_deviation": 0.62, "sites": 4}, "above_valence_edge_by_site_in_hse06_ev": [3.02, null, 2.43, 3.34, null, 1.63], "notes_on_hse06": ["At 2 of the 6 sites there is no value, as a carrier lay away from the defect, the orbital nearest the gap wasn't the defect's, the changed state wasn't found on it, or a calculation failed. The mean leaves such sites out."]}, {"from_charge": "+1", "to_charge": "+2", "above_valence_edge_in_hse06_ev": {"mean": -0.4, "sites": 1}, "below_conduction_edge_in_hse06_ev": {"mean": 4.31, "sites": 1}, "above_valence_edge_by_site_in_hse06_ev": [null, null, null, null, null, -0.4], "notes_on_hse06": ["At 5 of the 6 sites there is no value, as a carrier lay away from the defect, the orbital nearest the gap wasn't the defect's, the changed state wasn't found on it, or a calculation failed. The mean leaves such sites out.", "At 1 of the 6 sites it lies within the valence band."]}], "u_by_charge_in_hse06_ev": {"+2": {"mean": -0.69, "standard_deviation": 0.69, "sites": 4}}, "states_in_hse06": [{"charge": "+3", "sites_where_it_is_the_lowest_of_the_charges_tried_somewhere_in_the_gap": 6, "sites_by_unpaired_electrons": {"0": 6}, "bonds_of_the_added_B": {"N": {"mean_number": 3.0, "mean_length_angstrom": 1.51}}, "formation_energy_in_r2scan_ev": {"mean": -0.31, "standard_deviation": 1.06, "sites": 6}}, {"charge": "+2", "sites_by_where_its_carriers_lie": {"on or beside the defect": 4, "some trapped elsewhere in the film": 2}, "sites_where_it_is_the_lowest_of_the_charges_tried_somewhere_in_the_gap": 1, "sites_by_unpaired_electrons": {"1": 6}, "sites_by_element_with_most_spin": {"B": 4, "Si": 1, "N": 1}, "the_guests_spin_and_bonds_are_of": "the 4 of these sites with no carrier elsewhere", "spin_on_the_added_B_where_the_state_has_unpaired_electrons": {"mean": 0.54, "standard_deviation": 0.19, "sites": 4}, "bonds_of_the_added_B": {"N": {"mean_number": 2.2, "mean_length_angstrom": 1.46}, "Si": {"mean_number": 0.2, "mean_length_angstrom": 2.13}}, "formation_energy_in_r2scan_ev": {"mean": 0.16, "standard_deviation": 0.51, "sites": 6}}, {"charge": "+1", "sites_by_where_its_carriers_lie": {"on or beside the defect": 6}, "sites_where_it_is_the_lowest_of_the_charges_tried_somewhere_in_the_gap": 6, "sites_by_unpaired_electrons": {"0": 6}, "bonds_of_the_added_B": {"N": {"mean_number": 2.0, "mean_length_angstrom": 1.48}, "Si": {"mean_number": 1.0, "mean_length_angstrom": 1.95}}, "formation_energy_in_r2scan_ev": {"mean": 0.08, "standard_deviation": 0.41, "sites": 6}}], "film": {"cells": 6, "atoms_in_a_cell": {"N": 64, "Si": 48}, "atoms_of_all_its_cells_by_number_of_bonds_in_r2scan": {"N": {"2": 9, "3": 355, "4": 20}, "Si": {"4": 277, "5": 11}}, "density_in_r2scan_rvv10_g_per_cm3": 3.07, "static_dielectric_constant_in_r2scan": 8.51, "electronic_dielectric_constant_in_r2scan": 4.21, "gap_in_hse06_ev": 4.21, "gap_in_r2scan_ev": 3.29, "cells_found_to_trap_one_hole_stably_with_nothing_added_in_hse06": "6 of 6", "level_of_that_hole_above_valence_edge_in_hse06_ev": {"mean": 0.37, "standard_deviation": 0.08, "sites": 6}, "cells_found_to_trap_one_electron_stably_with_nothing_added_in_hse06": "6 of 6", "level_of_that_electron_above_valence_edge_in_hse06_ev": {"mean": 3.05, "standard_deviation": 0.23, "sites": 6}}, "run_times": ["a batch of r²SCAN relaxations in our DFT code, 119 runs (112 to 113 atoms): 10 to 515 s each on 16 vCPUs (AMD EPYC, Intel Xeon).", "a batch of HSE06 relaxations in our DFT code, 30 runs (112 to 113 atoms): 20 to 228 s each on 16 vCPUs (AMD EPYC).", "a batch of HSE06 single points in our DFT code, 4 runs (113 atoms): 67 to 111 s each on 16 vCPUs (AMD EPYC, Intel Xeon)."]}